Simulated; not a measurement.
{"material": "amorphous In₅₄Sn₃₇Ga₉ oxide", "family": "amorphous oxide semiconductors", "design": {"base": "In", "second": "Sn", "second_percent": 37, "third": "Ga", "third_percent": 9, "fourth": null, "fourth_percent": 0}, "nominal_atomic_percent": {"Ga": 3.35, "In": 20.11, "O": 62.76, "Sn": 13.78}, "method": "The learned potential PET-MAD-S 1.6 cooled 6 melts of about 102 atoms (starting temperature 3500 to 4100 K) at 81 to 230 K/ps, with its pressure corrected to DFT's, to 45% of their starting temperature, and then to 300 K in a few ps. r²SCAN+rVV10 then relaxed each glass's atoms and volume at 0 K. Springs kept the hot anions from pairing. So fast a quench leaves more disorder than a real glass has, and the composition may really crystallise or unmix. VASP then calculated the cells in r²SCAN+rVV10 at one k-point, without spin. A cell counts as relaxed if no force is over 0.15 eV/Å. A learned potential proposes how the ions follow a strain or a field, and directions in which it slides are pinned. That can leave one cell's modulus a fifth too high. The moduli are Voigt's averages, an upper bound. Neighbours are counted within 1.32 times the cation's usual distance to its three nearest anions, and their means are over the cations. The mean bond length averages each kind of bond's median. The formation energy is from the elements' crystals and molecules, whose runs had their own cutoff and k-meshes, with no correction. The electrons' responses are plain r²SCAN's. ε∞ is from our DFT code, by perturbation theory on a 3×3×3 mesh, with the cells as VASP had relaxed them. The ions' part of κ is VASP's, with Born charges from a finite field at one k-point. The spectrum is VASP's, of independent electrons on a 3×3×3 mesh, with the empty bands raised by HSE06's shift. Tauc's line is fitted where α is 30,000 to 200,000 per cm, and no gap is given where it ends well below the cells' lowest transitions. The index is at 633 nm, from our DFT code's ε∞, with that spectrum's dispersion.", "check_against_measurements": {"summary": "Against measurements on dense films and bulk glasses of oxides and oxynitrides, this method's mean error, and its root-mean-square error in a change, were: density 1% low and 5% (45 cases); Young's modulus 18% low and 21% (29 cases); index 1% high and 3% (34 cases); dielectric constant κ 3% low and 37% (76 cases); Tauc gap 13% low and 23% (31 cases, and 1 with no value). Over amorphous materials of all sorts, they were 1% high and 2% for 50 bond lengths, and 1% high and 13% for 53 coordination numbers. No formation energy or thermal conductivity was compared. Those cases had ε∞ from VASP's finite field at one k-point, so the index and κ with our DFT code's ε∞ haven't been compared with measurements.", "properties": {"density": {"bar": "met", "least_change_taken_as_resolved": "12%"}, "Young's modulus": {"bar": "missed, with an error in a change of 21% (23% among films), against a bar of 11% and 64% for predicting no change", "least_change_taken_as_resolved": "26%"}, "refractive index": {"bar": "missed, with an error in a change of 4.1% among films, against a bar of 3.5% and 19% for predicting no change", "least_change_taken_as_resolved": "7%"}, "dielectric constant κ": {"bar": "missed, with an error in a change of 37% (45% among films), against a bar of 15% and 90% for predicting no change", "least_change_taken_as_resolved": "57%"}, "mean bond length": {"bar": "missed, with an error in a change of 2.7% among films, against a bar of 2% and 22% for predicting no change", "least_change_taken_as_resolved": "4%"}, "mean coordination number": {"bar": "missed, with an error in a change of 13% (15% among films), against a bar of 10% and 69% for predicting no change", "least_change_taken_as_resolved": "17%"}}}, "density_g_per_cm3": {"mean": 6.597, "standard_error": 0.035, "cells": 6}, "youngs_modulus_gpa": {"mean": 112.055, "standard_error": 4.492, "cells": 6}, "refractive_index": {"mean": 2.14, "standard_error": 0.008, "cells": 4}, "static_dielectric_constant": {"mean": 16.154, "standard_error": 0.855, "cells": 4}, "mean_coordination": {"mean": 5.675, "standard_error": 0.035, "cells": 6}, "mean_bond_length_angstrom": {"mean": 2.105, "standard_error": 0.003, "cells": 6}, "formation_energy_ev_per_atom": {"mean": -1.787, "standard_error": 0.006, "cells": 6}, "reuss_lower_bound_on_youngs_modulus_gpa": 95.84, "neighbours": {"Ga": {"O": {"number": 4.762, "median_distance_angstrom": 1.91}}, "In": {"O": {"number": 5.78, "median_distance_angstrom": 2.162}}, "O": {"Ga": {"number": 0.26, "median_distance_angstrom": 1.91}, "In": {"number": 1.852, "median_distance_angstrom": 2.162}, "Sn": {"number": 1.258, "median_distance_angstrom": 2.063}}, "Sn": {"O": {"number": 5.75, "median_distance_angstrom": 2.063}}}, "notes_on_the_results": {"remarks": ["1 of the 6 melts showed Bragg peaks at first, and ended amorphous only when cooled again, faster.", "HSE06's highest filled and lowest empty levels at Γ, which may be a defect's, lie 2.10, 2.16, 2.29, 2.25 eV apart in the cells. It puts the six levels on each side of the gap 1.10 eV further apart, on average, than r²SCAN does.", "No Tauc gap is given, since the fitted line ends below the cells' lowest transitions.", "The cells' own indices are 2.145, 2.144, 2.118, 2.155, and those cells' mean density is 6.569 g/cm³."]}, "run_times": ["r²SCAN response to a field in our DFT code, 4 runs (102 atoms): 34 to 37 s each on one H100."]}